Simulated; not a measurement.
{"formula": "C3H12Ag2Br2N6S3", "space_group": "P2/c", "property": "electric field gradients and quadrupole couplings", "method": {"name": "r²SCAN+rVV10", "program": "dft", "known_error": "In our tests on 74 crystals, 83 quadrupole couplings of various elements lay typically 10% from the measured ones, and within 25% four times in five, though small ones can be far off."}, "notes": ["The gradients are for atoms at rest. Vzz is the tensor's principal value of largest size. A coupling is the size of eQVzz/h, for the isotope's tabulated quadrupole moment Q (Stone, IAEA, INDC(NDS)-0833, 2021). A site's number counts its element's sites in the structure's order.", "Our tests had no ²H, and no ¹⁴N in a molecule. Where water or a CH₃, NH₃ or NH₄ group turns, a measured coupling is an average, and can be far smaller.", "The remaining notes are on the crystal's structure and ground state.", "r²SCAN+rVV10 puts Cu's and Ag's filled d levels too high, so such a compound's gap is typically 0.6 to 1.1 eV too narrow, and can close."], "structure": {"cell": {"a": 4.157, "b": 8.192, "c": 20.437, "beta": 93.62}, "sites": [["Ag", "4g", 0.4697, 0.0483, 0.3222], ["C", "2e", 0, 0.3681, 0.25], ["C", "4g", 0.0808, 0.2389, 0.5946], ["N", "4g", -0.0079, 0.3829, 0.5693], ["N", "4g", 0.0282, 0.1051, 0.9361], ["N", "4g", 0.1776, 0.4483, 0.2952], ["H", "4g", 0.0297, 0.0066, 0.0821], ["H", "4g", 0.0858, 0.4875, 0.5885], ["H", "4g", 0.1607, 0.3886, 0.9713], ["H", "4g", 0.1804, 0.1139, 0.9768], ["H", "4g", 0.1893, 0.4282, 0.7948], ["H", "4g", 0.3034, 0.3877, 0.3319], ["S", "2e", 0, 0.1562, 0.25], ["S", "4g", 0.3185, 0.2311, 0.6663], ["Br", "4g", 0.4564, 0.2546, 0.074]], "relaxed_in": "r²SCAN+rVV10", "starting_structure": "a calculated one from the Materials Project"}, "values": {"sites": {"Ag": {"Vzz_1e21_V_per_m2": -9.99, "asymmetry": 0.66}, "C1": {"Vzz_1e21_V_per_m2": 2.78, "asymmetry": 0.04}, "C2": {"Vzz_1e21_V_per_m2": 3.01, "asymmetry": 0.26}, "N1": {"Vzz_1e21_V_per_m2": -7.87, "asymmetry": 0.28, "isotope": "14N", "quadrupole_coupling_size_MHz": 3.89, "highest_NQR_line_MHz": 3.19}, "N2": {"Vzz_1e21_V_per_m2": -7.65, "asymmetry": 0.28, "isotope": "14N", "quadrupole_coupling_size_MHz": 3.78, "highest_NQR_line_MHz": 3.1}, "N3": {"Vzz_1e21_V_per_m2": -7.11, "asymmetry": 0.36, "isotope": "14N", "quadrupole_coupling_size_MHz": 3.51, "highest_NQR_line_MHz": 2.95}, "H1": {"Vzz_1e21_V_per_m2": 3.53, "asymmetry": 0.17, "isotope": "2H", "quadrupole_coupling_size_MHz": 0.244, "highest_NQR_line_MHz": 0.193}, "H2": {"Vzz_1e21_V_per_m2": 3.51, "asymmetry": 0.17, "isotope": "2H", "quadrupole_coupling_size_MHz": 0.242, "highest_NQR_line_MHz": 0.192}, "H3": {"Vzz_1e21_V_per_m2": 3.48, "asymmetry": 0.19, "isotope": "2H", "quadrupole_coupling_size_MHz": 0.241, "highest_NQR_line_MHz": 0.192}, "H4": {"Vzz_1e21_V_per_m2": 3.37, "asymmetry": 0.18, "isotope": "2H", "quadrupole_coupling_size_MHz": 0.233, "highest_NQR_line_MHz": 0.186}, "H5": {"Vzz_1e21_V_per_m2": 3.5, "asymmetry": 0.17, "isotope": "2H", "quadrupole_coupling_size_MHz": 0.242, "highest_NQR_line_MHz": 0.192}, "H6": {"Vzz_1e21_V_per_m2": 3.27, "asymmetry": 0.18, "isotope": "2H", "quadrupole_coupling_size_MHz": 0.226, "highest_NQR_line_MHz": 0.18}, "S1": {"Vzz_1e21_V_per_m2": 19.1, "asymmetry": 0.35, "isotope": "33S", "quadrupole_coupling_size_MHz": 32.0, "highest_NQR_line_MHz": 16.3}, "S2": {"Vzz_1e21_V_per_m2": 20.9, "asymmetry": 0.21, "isotope": "33S", "quadrupole_coupling_size_MHz": 35.1, "highest_NQR_line_MHz": 17.7}, "Br": {"Vzz_1e21_V_per_m2": 14.1, "asymmetry": 0.5, "Vzz_axis": "at 63° to the line to its nearest atom, an H", "isotope": "79Br", "quadrupole_coupling_size_MHz": 105, "highest_NQR_line_MHz": 54.8}}}, "ground_state": {"method": "r²SCAN+rVV10", "program": "dft", "energy_above_hull_meV_per_atom": 53, "magnetic_order": "none"}, "notes_on_the_results": {"notes": ["By Löwdin's projections, Br's p orbital along the axis of Vzz holds 1.82 electrons, and the two across it 1.92 each on average. These counts move charge from anions to cations, so they compare only between sites with like neighbours, and to about 0.03 electron. In our tests an imbalance of under 0.2 electron followed the gradient poorly."]}, "run_times": {"this_property": ["r²SCAN+rVV10 single point with electric field gradients (56 atoms, 64 k-points): 25 s on 16 vCPUs (Intel Xeon).", "r²SCAN+rVV10 single point (56 atoms, 64 k-points): 32 s on 16 vCPUs (AMD EPYC).", "Together these used 15 vCPU-minutes."]}}